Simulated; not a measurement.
{"formula": "CaV4S8", "space_group": "Cm", "property": "Bader charges", "method": {"name": "r²SCAN, with Bader's analysis of the density", "program": "our DFT code", "known_error": "In our tests on over 100 crystals, our DFT code's and VASP's mean charges of an element differed by 0.01 e in the median, and by about 0.3 e at most, in perchlorates, where our DFT code's match a calculation with all the electrons."}, "notes": ["Sites are numbered by element in the order of the structure's list, and are given only where an element's atoms differ by 0.05 e or more.", "A Bader charge is not an oxidation state: in a salt it's usually smaller, and in an alloy it also counts how the atoms share the space.", "Our own script averages the atoms' charges, and gives any maximum of the density on a bond between two like atoms of a non-metal or metalloid to those atoms.", "The remaining notes are on the crystal's structure and ground state.", "r²SCAN can choose the wrong magnetic order, or give one to a crystal that really has none."], "caution": "The crystal's structure or ground state is in some doubt; see the notes after the results.", "values": {"mean_charges_e": {"Ca": 1.55, "V": 1.56, "S": -0.97}, "charges_of_unlike_sites_e": {"S1": -0.85, "S2": -1.02, "S3": -1.02, "S4": -0.85, "S5": -1.02, "S6": -1.01}, "mean_basin_volumes_Å3": {"Ca": 13.9, "V": 9.1, "S": 27.0}}, "structure": {"cell": {"a": 11.685, "b": 6.883, "c": 7.68, "beta": 119.91}, "sites": [["Ca", "2a", 0, 0, 0], ["V", "2a", 0.0012, 0, 0.5185], ["V", "2a", 0.4945, 0, 0.499], ["V", "4b", 0.2207, 0.274, 0.4898], ["S", "2a", 0.2186, 0, 0.7045], ["S", "2a", 0.2533, 0, 0.3138], ["S", "2a", 0.7206, 0, 0.7233], ["S", "2a", 0.7407, 0, 0.2847], ["S", "4b", 0.462, 0.2485, 0.6945], ["S", "4b", 0.4889, 0.252, 0.2846]], "relaxed_in": "r²SCAN", "starting_structure": "a calculated one from the Alexandria database"}, "ground_state": {"method": "r²SCAN", "program": "our DFT code", "energy_above_hull_meV_per_atom": 28, "magnetic_order": "ferromagnetic", "kind_of_order_is_decided_in_this_method": false}, "notes_on_the_results": {"notes": ["The remaining notes are on the crystal's structure and ground state.", "The crystal's relaxation began in space group R-3m with 13 atoms in the primitive cell, and didn't keep that symmetry.", "The magnetic order is undecided, since an order that lay near or below parallel spins in rougher runs has no final run on this structure.", "The gap depends on the magnetic order: on the k-points of the final runs in r²SCAN, an order with opposed spins at +12.5 meV per V has a gap of about 0.4 eV, where the given order has none.", "Calculated moments can open a gap as narrow as this crystal's in one that is really a metal, as r²SCAN's do in TaSe₂, though a real gap may also be wider."]}, "run_times": {"this_property": ["Our DFT code, r²SCAN single point with Bader charges (26 atoms, 192 k-points, spin-polarised): 3.0 min on 16 vCPUs (AMD EPYC)."]}}